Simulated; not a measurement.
{"formula": "HgSe", "space_group": "F-43m", "property": "dilute substitutional solute", "of": {"solute": "Si"}, "method": {"name": "r²SCAN+rVV10 supercell, relaxed in a fixed cell and corrected for its strain", "program": "dft", "known_error": "In pure non-magnetic metals, plain r²SCAN missed 22 measured heats of solution by 0.13 eV on average and up to 0.5, 32 changes of volume by 0.6 Å³ and up to 3.8, with transition metals' the worst, and 18 bindings with a vacancy by 0.07 eV and up to 0.2, and all three heats at saturation were 0.3 to 0.7 eV too high; no compound was checked."}, "notes": ["One atom of Si took the place of one of Hg or Se in a supercell of 54 atoms that repeats every 13.0 Å, and the atoms were relaxed in the fixed cell. Each of two unlike sites was calculated.", "The values leave out spin–orbit coupling.", "The remaining notes are on the crystal's structure and ground state.", "A real form can lie above another if it is made at high pressure or temperature. DFT can also misrank two forms, as r²SCAN puts rutile above anatase, and hcp Co above bcc."], "caution": "Some of these results are doubtful; see the notes after them.", "structure": {"cell": {"a": 6.145}, "sites": [["Hg", "4a", 0, 0, 0], ["Se", "4c", 0.25, 0.25, 0.25]], "relaxed_in": "r²SCAN+rVV10", "starting_structure": "a measured one from the Crystallography Open Database"}, "values": {"heat_of_solution_from_its_element_eV": null, "heat_of_solution_at_saturation_eV": null, "change_of_volume_Å3_per_solute_atom": null}, "ground_state": {"method": "r²SCAN+rVV10", "program": "dft", "energy_above_hull_meV_per_atom": 24, "magnetic_order": "none"}, "notes_on_the_results": {"notes": ["With the Si on Hg, a check fails. It seems to shift the Fermi level of so small a supercell, which can make its energy far too high. So the numbers below are only as calculated, and none counts as a value.", "Its heat of solution on Hg is 0.46 eV, counted from Si (space group Fd-3m). That is for the growth of the host that favours the solute most, with a chemical potential, counted from the element at 0 K, of −0.46 eV for Hg, in equilibrium with elemental Se. The heat would be 1.84 eV on Se, in the growth that favours each. So those differences needn't be site preferences. The Si prefers the site of Hg to that of Se by 1.85 eV where the host is grown poorest in Hg, and the site of Hg to that of Se by 0.93 eV where it is poorest in Se. At saturation the heat on Hg is 1.70 eV, with chemical potentials, counted from the elements at 0 K, of −0.78 eV for Si and 0.00 eV for Hg, in equilibrium with elemental Hg and solid Hg₄SiSe₆ from the Materials Project. The higher the heat at saturation, the less dissolves.", "With the Si on Hg, relaxing moves the nearest atoms: 4 Se by 0.33 Å inwards. The Si stays on the site, and as nearest neighbours has 4 Se at 2.33 Å. By the cell's stress and the host's bulk modulus, each atom of Si would swell the crystal by 3.0 Å³, or 10% of a mean atom's volume. This state has no moments, and no run started with one on the solute.", "On Se the Si would change the volume by −7.8 Å³, and has 4 Hg at 2.45 Å.", "No site between the atoms was calculated. Each cell was relaxed again after the Si had been pushed 0.3 Å off its place, so that no symmetry could hold it. That gained no more than 0.02 eV. A lower form may still have been missed. Zero-point motion and the entropy of vibrations are left out.", "Only the neutral solute was calculated. The host's bands only touch or overlap slightly, so the real crystal may have a gap, and a charged solute may then cost less.", "The remaining notes are on the crystal's structure and ground state.", "The crystal lies 24 meV per atom above another structure of this formula, one from the Materials Project in space group P3_221.", "The ground state's bands, in r²SCAN+rVV10, touch or overlap only slightly, and that functional can close a real gap."]}, "run_times": {"this_property": ["Choice of a supercell: 4 s on 16 vCPUs (AMD EPYC).", "r²SCAN+rVV10 single point, 3 runs (2 atoms, 15×15×15 k-mesh): 6 s each on 4 vCPUs (AMD EPYC), summing to 18 s.", "r²SCAN+rVV10 single point, 2 runs (54 atoms, 5×5×5 k-mesh): 60 s each on 16 vCPUs (AMD EPYC).", "r²SCAN+rVV10 relaxation in a fixed cell, 6 runs (54 atoms, 2×2×2 k-mesh): from 22 s (4 steps) to 79 s (6 steps) on 16 vCPUs (AMD EPYC), summing to 4.3 min.", "Together these used 1.7 vCPU-hours.", "Its runs, timed or not, include those on the perfect crystal, but not any shared ones behind its elements' energies and its competing phases."]}}